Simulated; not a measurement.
{"formula": "SrCaCuGa", "space_group": "Amm2", "property": "orbital make-up of the electronic states", "method": {"name": "r²SCAN, with Löwdin's projections of the states", "program": "our DFT code", "known_error": "In our tests on 61 crystals, our DFT code and VASP agreed within 0.05 eV on a centre and 1 point on a share nine times in ten, but another choice of orbitals often changes a share by 10 to 60% of itself, and typically moves a centre by 0.1 eV, or by 0.3 for an early metal's d and 0.7 for a metal's p."}, "notes": ["Our DFT code projects the states on free atoms' orbitals, made orthogonal by Löwdin's method, and our own script averages over energy, so counts and shares are approximate.", "A shell's centre is the mean energy of the middle 80% of its filled states, over all its element's atoms, and its marks are the means around their 10% and 90% points. Its count includes its share of the bonds, so a formally empty shell has one too.", "Energies are from the Fermi level, and states are counted down to −12 eV, or −17 for Ga 4s and Ga 4p. A shell may have gaps between its marks, so its centre is a mean and needn't be a level. Weight in a distant band can pull a mark far out, and the centre too.", "Densities of states are of both spins, and are converged to about 5%, except beside narrow peaks and in dips. Those at the Fermi level are averaged over about 0.1 eV, so beside a steep edge they take in its tail.", "The rest of the states lies in shells that aren't named, such as most elements' outer s, or in no orbital, as between the atoms. Most metals' empty p shells aren't projected on, so their neighbours' counts and shares take in part of that weight.", "The empty d shells of Sr and Ca are projected on for the shares, and not for the counts.", "The d shells of Sr and Ca are wide enough to take in part of the neighbours' states, so their weight at the Fermi level can be too high."], "structure": {"cell": {"a": 4.395, "b": 4.794, "c": 10.447}, "sites": [["Sr", "2a", 0, 0, 0], ["Ca", "2b", 0.5, 0, 0.2918], ["Cu", "2a", 0, 0, 0.7], ["Ga", "2b", 0.5, 0, 0.6067]], "relaxed_in": "r²SCAN", "starting_structure": "a calculated one from the Alexandria database"}, "values": {"filled_shells": {"Cu 3d": {"electrons_per_atom": 9.8, "centre_eV": -3.03, "lower_mark_eV": -3.3, "upper_mark_eV": -2.7}, "Ga 4s": {"electrons_per_atom": 1.6, "centre_eV": -6.08, "lower_mark_eV": -7.2, "upper_mark_eV": -2.2}, "Ga 4p": {"electrons_per_atom": 3.4, "centre_eV": -1.57, "lower_mark_eV": -3.6, "upper_mark_eV": -0.3}}, "states_at_the_fermi_level_per_eV_per_atom": 0.7, "mean_states_per_eV_per_atom_in_ranges_from_the_fermi_level": {"−1.5 to 0 eV": 0.54, "−0.3 to 0 eV": 0.64, "0 to 0.3 eV": 0.76, "0 to 1.5 eV": 0.7}, "shares_at_the_fermi_level_percent": {"Ga 4p": 34, "Sr 4d": 28, "Ca 3d": 18, "Cu 3d": 4, "Ga 4s": 1, "the rest": 15}, "states_at_the_fermi_level_per_eV_per_atom_of_its_element": {"Sr 4d": 0.79, "Ca 3d": 0.5, "Cu 3d": 0.12, "Ga 4s": 0.019, "Ga 4p": 0.94}}, "ground_state": {"method": "r²SCAN", "program": "our DFT code", "energy_above_hull_meV_per_atom": 47, "magnetic_order": "none"}, "notes_on_the_results": {"notes": ["Within 1.5 eV of the Fermi level the density of states, per eV and atom and averaged over about 0.1 eV, is highest (1.06) at +1.40 eV. Within 1.5 eV of the Fermi level it is lowest (0.40) at −1.15 eV."]}, "run_times": {"this_property": ["Our DFT code, r²SCAN single point with density of states, 2 runs (4 atoms, 8×8×8 k-mesh, 15×15×15 k-mesh for the density of states): 22 to 25 s each on 16 vCPUs (AMD EPYC).", "Of these, the runs added for the analysis of the shells (methods run: r²SCAN) used 5.9 vCPU-minutes.", "Of these, the runs added for the analysis of the Fermi level (methods run: r²SCAN) used 6.7 vCPU-minutes.", "A calculation may also rest on runs that weren't added for it."]}}